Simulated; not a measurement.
{"series": "Permittivity and gap: rock-salt MgO with n times 1 Sc for Mg and 1 N for O, in the lowest arrangement found, stress-free", "what_changes": "the share", "about": "These values are gathered from the members' own records, and the series may have further members that aren't given here. A pair of members is compared in the methods that have both. The methods disagree on it if two put it in opposite orders, each by more than any stated margin, and it's otherwise too close to tell if one is within that margin. Signs are counted likewise. A percentage is null where the mean size is within the margin. Agreement between methods doesn't show that they're right.", "quantities": [{"quantity": "1000 over the mean static permittivity", "methods_and_checks": [{"for": ["n = 0"], "about": "DFT in VASP at 0 K, in small ordered cells, from structures that the learned potential PET-MAD proposed. Each functional has its own relaxations. Of the checks against measurements that bear on such cells, r²SCAN+rVV10 passed 2 and missed none, as the members' records say. Measured films of about Mg₁₃Be₃O₁₆ have a permittivity of 18 (Lee and others), nearly twice MgO's, which this method misses: r²SCAN+rVV10 gives about 9.6, against MgO's 9.5."}, {"for": ["n = 1 in 16 formula units, Mg₁₅ScO₁₅N", "n = 2 in 16 formula units, Mg₁₄Sc₂O₁₄N₂"], "about": "DFT in VASP at 0 K, in small ordered cells, from structures that the learned potential PET-MAD proposed. Each functional has its own relaxations. Of the checks against measurements that bear on such cells, r²SCAN+rVV10 passed 2 and missed 1, as the members' records say. It missed the check of changes with doping and alloying. A doped cell is one arrangement in one shape of cell, either of which can decide the sign of a change. Measured films of about Mg₁₃Be₃O₁₆ have a permittivity of 18 (Lee and others), nearly twice MgO's, which this method misses: r²SCAN+rVV10 gives about 9.6, against MgO's 9.5."}], "members": [{"member": "n = 0", "r²SCAN+rVV10": 105.7, "PBEsol": 99.1, "LDA": 106.3}, {"member": "n = 1 in 16 formula units, Mg₁₅ScO₁₅N", "note": "By formal charges, its ions' shifts give a polarisation in µC/cm² of 2.2 in r²SCAN+rVV10, 2.2 in PBEsol and 2.2 in the LDA.", "r²SCAN+rVV10": 93.3, "PBEsol": 87.4, "LDA": 93.6}, {"member": "n = 2 in 16 formula units, Mg₁₄Sc₂O₁₄N₂", "r²SCAN+rVV10": 83.6, "PBEsol": 78.6, "LDA": 83.9}], "agreement": {"margin": 0.8, "all methods": {"on_each_member's_sign": {"agree": 3, "disagree": 0}, "on_each_pair's_order": {"agree": 3, "disagree": 0}}, "PBEsol against r²SCAN+rVV10": {"on_each_member's_sign": {"agree": 3, "disagree": 0}, "on_each_pair's_order": {"agree": 3, "disagree": 0}, "mean_difference": -5.83, "mean_absolute_difference_as_percent_of_the_mean_size": 6.2, "mean_absolute_difference_in_changes_between_members_as_percent_of_their_mean_size": 7.2}, "LDA against r²SCAN+rVV10": {"on_each_member's_sign": {"agree": 3, "disagree": 0}, "on_each_pair's_order": {"agree": 3, "disagree": 0}, "mean_difference": 0.4, "mean_absolute_difference_as_percent_of_the_mean_size": 0.4, "mean_absolute_difference_in_changes_between_members_as_percent_of_their_mean_size": 1.4}}}, {"quantity": "the permittivity between fields of ±1 MV/cm along the most polarisable axis", "methods_and_checks": [{"for": ["n = 0"], "about": "DFT in VASP at 0 K, in small ordered cells, from structures that the learned potential PET-MAD proposed. Each functional has its own relaxations. For such cells it has no check against measurements."}, {"for": ["n = 1 in 16 formula units, Mg₁₅ScO₁₅N", "n = 2 in 16 formula units, Mg₁₄Sc₂O₁₄N₂"], "about": "DFT in VASP at 0 K, in small ordered cells, from structures that the learned potential PET-MAD proposed. Each functional has its own relaxations. For such cells it has no check against measurements. A doped cell is one arrangement in one shape of cell, either of which can decide the sign of a change."}], "members": [{"member": "n = 0", "r²SCAN+rVV10": 9.47, "PBEsol": 10.1, "LDA": 9.4}, {"member": "n = 1 in 16 formula units, Mg₁₅ScO₁₅N", "r²SCAN+rVV10": 11.0, "PBEsol": 11.7, "LDA": 10.9}, {"member": "n = 2 in 16 formula units, Mg₁₄Sc₂O₁₄N₂", "r²SCAN+rVV10": 12.3, "PBEsol": 13.0, "LDA": 12.2}], "agreement": {"margin": 0.4, "all methods": {"on_each_member's_sign": {"agree": 3, "disagree": 0}, "on_each_pair's_order": {"agree": 3, "disagree": 0}}, "PBEsol against r²SCAN+rVV10": {"on_each_member's_sign": {"agree": 3, "disagree": 0}, "on_each_pair's_order": {"agree": 3, "disagree": 0}, "mean_difference": 0.677, "mean_absolute_difference_as_percent_of_the_mean_size": 6.2, "mean_absolute_difference_in_changes_between_members_as_percent_of_their_mean_size": 2.5}, "LDA against r²SCAN+rVV10": {"on_each_member's_sign": {"agree": 3, "disagree": 0}, "on_each_pair's_order": {"agree": 3, "disagree": 0}, "mean_difference": -0.09, "mean_absolute_difference_as_percent_of_the_mean_size": 0.8, "mean_absolute_difference_in_changes_between_members_as_percent_of_their_mean_size": 1.1}}}, {"quantity": "the gap, in eV", "methods_and_checks": [{"for": ["n = 0"], "about": "DFT in VASP at 0 K, in small ordered cells, from structures that the learned potential PET-MAD proposed. Each functional has its own relaxations, but for the hybrids and any G₀W₀, which are on the r²SCAN+rVV10 structures. Of the checks against measurements that bear on such cells, HSE06 passed 1 and missed none, as the members' records say."}, {"for": ["n = 1 in 16 formula units, Mg₁₅ScO₁₅N", "n = 2 in 16 formula units, Mg₁₄Sc₂O₁₄N₂"], "about": "DFT in VASP at 0 K, in small ordered cells, from structures that the learned potential PET-MAD proposed. Each functional has its own relaxations, but for the hybrids and any G₀W₀, which are on the r²SCAN+rVV10 structures. Of the checks against measurements that bear on such cells, HSE06 passed 1 and missed none, as the members' records say. A doped cell is one arrangement in one shape of cell, either of which can decide the sign of a change."}], "members": [{"member": "n = 0", "r²SCAN+rVV10": 5.75, "PBEsol": 4.65, "LDA": 5.04, "HSE06": 6.66, "dielectric-dependent hybrid": 8.11, "G₀W₀": 7.8}, {"member": "n = 1 in 16 formula units, Mg₁₅ScO₁₅N", "r²SCAN+rVV10": 4.87, "PBEsol": 3.93, "LDA": 4.25, "HSE06": 5.66, "dielectric-dependent hybrid": 6.8}, {"member": "n = 2 in 16 formula units, Mg₁₄Sc₂O₁₄N₂", "r²SCAN+rVV10": 4.54, "PBEsol": 3.85, "LDA": 4.01, "HSE06": 5.53, "dielectric-dependent hybrid": 6.47}], "agreement": {"margin": 0.02, "all methods": {"on_each_member's_sign": {"agree": 3, "disagree": 0}, "on_each_pair's_order": {"agree": 3, "disagree": 0}}, "PBEsol against r²SCAN+rVV10": {"on_each_member's_sign": {"agree": 3, "disagree": 0}, "on_each_pair's_order": {"agree": 3, "disagree": 0}, "mean_difference": -0.91, "mean_absolute_difference_as_percent_of_the_mean_size": 18.0, "mean_absolute_difference_in_changes_between_members_as_percent_of_their_mean_size": 33.9}, "LDA against r²SCAN+rVV10": {"on_each_member's_sign": {"agree": 3, "disagree": 0}, "on_each_pair's_order": {"agree": 3, "disagree": 0}, "mean_difference": -0.62, "mean_absolute_difference_as_percent_of_the_mean_size": 12.3, "mean_absolute_difference_in_changes_between_members_as_percent_of_their_mean_size": 14.9}, "HSE06 against r²SCAN+rVV10": {"on_each_member's_sign": {"agree": 3, "disagree": 0}, "on_each_pair's_order": {"agree": 3, "disagree": 0}, "mean_difference": 0.897, "mean_absolute_difference_as_percent_of_the_mean_size": 17.7, "mean_absolute_difference_in_changes_between_members_as_percent_of_their_mean_size": 16.5}, "dielectric-dependent hybrid against r²SCAN+rVV10": {"on_each_member's_sign": {"agree": 3, "disagree": 0}, "on_each_pair's_order": {"agree": 3, "disagree": 0}, "mean_difference": 2.07, "mean_absolute_difference_as_percent_of_the_mean_size": 41.0, "mean_absolute_difference_in_changes_between_members_as_percent_of_their_mean_size": 35.5}}}]}